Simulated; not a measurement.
{"formula": "Ti2IrPdCu2Ga2", "space_group": "P-4m2", "property": "plasma frequency and Fermi velocity", "method": {"name": "r²SCAN", "program": "The DFT code and BoltzTraP2 26.3.1", "known_error": "In our tests on 28 metals, its plasma frequencies missed the measured ones by 13% in the median and were mostly too high, most of all in the magnets Fe and FeSn, at 1.7 and 2.6 times the measured."}, "notes": ["BoltzTraP2 interpolated the bands from 432 irreducible k-points. The sums over the Fermi surface are at 300 K, without spin–orbit coupling. The plasma frequency is Drude's, unscreened. All electrons are taken to have one mean free path λ, which isn't calculated. Correlations that make electrons heavier are left out."], "structure": {"cell": {"a": 4.279, "c": 6.144}, "sites": [["Ti", "2g", 0, 0.5, 0.2421], ["Ir", "1a", 0, 0, 0], ["Pd", "1c", 0.5, 0.5, 0.5], ["Cu", "1b", 0.5, 0.5, 0], ["Cu", "1d", 0, 0, 0.5], ["Ga", "2g", 0, 0.5, 0.7474]], "relaxed_in": "r²SCAN", "starting_structure": "a calculated one from the Open Quantum Materials Database"}, "values": {"plasma_frequency_eV": 3.09, "rms_fermi_velocity_1e5_m_per_s": 3.13, "resistivity_times_mean_free_path_1e-16_ohm_m2": 16.6, "lowest_plasma_frequency_eV": 3.09, "highest_plasma_frequency_eV": 3.1, "resistivity_times_mean_free_path_along_best_axis_1e-16_ohm_m2": 16.4, "resistivity_times_mean_free_path_along_worst_axis_1e-16_ohm_m2": 16.6}, "ground_state": {"method": "r²SCAN", "program": "dft", "energy_above_hull_meV_per_atom": 68, "magnetic_order": "none"}, "notes_on_the_results": {"notes": ["The plasma frequency is 3.09 eV in the ab plane and 3.10 along c, with a root mean square of 3.09. On their own k-mesh, these sums have 0.52 states per eV and atom at the Fermi level.", "The resistivity times λ is 16.6 × 10⁻¹⁶ Ω m² in the ab plane and 16.4 along c, with a harmonic mean of 16.6."]}, "run_times": {"this_property": ["r²SCAN single point with band energies, 2 runs (8 atoms, 392 k-points): 18 s (bands at 75 k-points) and 28 s (bands at 180 k-points) on 4 vCPUs (AMD EPYC).", "r²SCAN single point with band energies, 3 runs (8 atoms, 392 k-points): from 17 s to 17 s (both of those: bands at 320 k-points) on 16 vCPUs (AMD EPYC), summing to 51 s.", "BoltzTraP2, band interpolation and Boltzmann transport, 3 runs (8 atoms, 5 bands): from 3 s (75 irreducible k-points) to 4 s (432 irreducible k-points) on 4 vCPUs (Intel Xeon), summing to 10 s.", "Together these used 17 vCPU-minutes."]}}